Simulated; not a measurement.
{"material": "amorphous SiO₂/largely crystalline HfO₂ with an oxide layer of 50% Po and 50% Th", "family": "dipole layers between amorphous silica and largely crystalline hafnia", "design": {"dopant": "Th", "codopant": "Po", "share": 50}, "added_cations_1e14_per_cm2": {"Po": 3.63, "Th": 3.63}, "method": "Learned potentials made this structure. NEP89 quenched the two films, and PET-MAD relaxed them, and then, with every mass set to 25 u, melted the middle of the stack at 5000 K, held it at 3200 K for 4.5 ps, cooled it to 1400 K in 9 ps and then to 100 K, and relaxed it. r²SCAN at 500 eV (PAW, Γ point, dipole correction) then relaxed it for up to 12 steps, towards 0.12 eV/Å. Atoms tagged 0 stayed where the potentials put them, and those tagged 2 moved as one body. The undoped stacks' and crystalline oxides' values were calculated beforehand in the DFT code, with the same PAW files. A threshold shift is the vacuum step of a blank, which is the same stack with a layer of HfO₂, less this stack's.", "check_against_measurements": "This method missed its check: for six elements, differences between mean shifts were 0.32 V off, where 0.25 was allowed and predicting no change gives 0.44. That supports a large change's direction, and not its size. The other quantities are unchecked. No measured shift was compared for Po. No measured shift was compared for Th.", "limits": "There is no silicon channel, gate metal or fixed charge, and the layer was put at the interface by hand. The potentials have no explicit long-range electrostatics. PET-MAD's energies favour large dipoles more than r²SCAN's do, so it probably exaggerates differences between layers. The slab's free faces can set its gap. The melt's height is fixed by an assumed volume for each oxide, which the added thickness mostly repeats.", "note": "This is one small glass. Its step scatters from glass to glass by 0.6 to 1.2 V, depending on the layer, so only the mean of many is a prediction. A state's shares are as the DFT code divides it among the atoms, and another division would give other shares.", "zero_of_the_shifts": "The blank only adds HfO₂ to HfO₂, which should shift nothing, yet its vacuum step lies 0.26 ± 0.05 V from that of the stack with no layer, for an unknown cause. So the zero of these shifts is unsure by about that much, and those from the blank were mostly more negative than the measured ones.", "threshold_shift_of_all_cells_V": {"mean": -0.834, "standard_error": 0.07, "cells": 127, "mean_from_the_stack_with_no_layer": -0.569}, "r2SCAN": {"vacuum_step_hafnia_less_silica_eV": -0.697, "slab_gap_eV": 3.396, "highest_filled_state_shares": {"Si": 0.0, "O": 0.95, "Hf": 0.04, "Th": 0.0, "Po": 0.0}, "lowest_empty_state_shares": {"Si": 0.01, "O": 0.48, "Hf": 0.03, "Th": 0.03, "Po": 0.45}, "threshold_shift_V": -0.812, "largest_force_left_eV_per_angstrom": 0.092, "dopants": {"Po": {"effective_coordination_number": 3.53, "oxygen_bond_angstrom": 2.049, "share_of_its_oxygens_on_Si": 0.29, "share_of_its_oxygens_on_Hf": 0.57}, "Th": {"effective_coordination_number": 6.22, "oxygen_bond_angstrom": 2.356, "share_of_its_oxygens_on_Si": 0.38, "share_of_its_oxygens_on_Hf": 0.46}}, "Si_O_Si_bridges": 41, "oxygens_on_one_Si": 15, "O_O_bonds": 0}, "structure_from_the_learned_potentials": {"cell_angstrom": [10.5, 10.5, 30.0], "elements": "Si O O O O O O Si O Si O O Si O Si Si O O O O O O O Si O Si Si Si O Si O O Si O Si O O O Si Si O O O O O O Si Si O O O O O O Si Si O O O O O Si Si O O O O Si O Si O Si O Hf Hf O Hf Hf Hf O O Hf Hf O O Hf Hf O Hf O O O O O O O Hf O Hf Hf O O O Hf O O O O O O Hf O O Hf O O O Hf O O O Hf O O O Hf O Hf O O O O O O O Hf Hf O Hf Hf O O O O O O O O O O O O Th Po O O O Po Po O O Po Th Th O Th O O", "tags": "000101010101000101100110101010011100000101101001111000110010110010111110122221212221221211212122211112212211221111111222222112211121212112212111111111111111111111111111", "positions_angstrom": [[4.192, 7.309, 6.445], [10.113, 2.678, 7.121], [5.676, 0.878, 5.323], [3.747, 3.454, 10.233], [7.445, 2.252, 6.828], [3.54, 8.884, 12.915], [2.158, 2.069, 6.599], [3.797, 9.285, 11.345], [2.629, 6.923, 6.217], [3.47, 2.457, 14.701], [1.363, 6.406, 8.545], [2.413, 5.804, 10.832], [7.486, 5.762, 8.779], [6.693, 7.176, 8.666], [5.198, 10.013, 6.142], [8.917, 0.179, 9.862], [8.448, 8.192, 6.578], [7.653, 5.368, 10.354], [10.377, 7.243, 13.734], [10.499, 6.681, 6.178], [5.989, 3.708, 5.455], [0.758, 4.145, 21.036], [2.338, 9.345, 10.665], [3.377, 1.341, 7.395], [0.396, 7.6, 10.614], [1.363, 6.176, 6.918], [0.761, 9.14, 10.967], [5.959, 2.256, 6.205], [8.097, 0.494, 11.218], [1.162, 3.162, 7.281], [6.44, 9.789, 7.163], [4.108, 1.048, 13.9], [0.983, 6.162, 10.096], [10.452, 10.245, 10.07], [8.837, 1.728, 7.425], [5.156, 6.067, 6.085], [8.263, 9.516, 8.981], [6.666, 4.734, 7.825], [5.213, 7.354, 9.283], [5.268, 0.661, 12.778], [4.788, 8.552, 5.539], [5.463, 6.092, 14.469], [4.879, 5.853, 9.884], [4.737, 2.256, 7.305], [9.271, 2.57, 12.689], [1.644, 3.34, 8.836], [6.424, 5.077, 6.231], [9.473, 5.969, 14.109], [0.334, 9.471, 12.493], [4.159, 4.998, 12.348], [4.504, 0.272, 11.405], [8.926, 6.031, 8.096], [8.643, 1.626, 9.033], [3.774, 10.405, 6.811], [5.225, 4.795, 13.546], [7.572, 5.783, 11.958], [4.245, 7.67, 8.042], [7.83, 5.786, 5.73], [4.841, 8.386, 10.474], [1.404, 4.589, 6.594], [0.103, 4.929, 10.605], [10.283, 8.845, 13.905], [8.938, 6.659, 6.585], [8.978, 0.225, 6.813], [2.065, 1.094, 14.986], [2.813, 1.052, 8.892], [6.203, 1.969, 12.653], [2.498, 2.409, 9.858], [1.658, 2.185, 11.2], [3.826, 5.004, 10.774], [7.128, 7.231, 12.4], [8.029, 9.513, 7.371], [0.652, 1.257, 20.365], [9.642, 1.47, 24.251], [4.394, 9.303, 23.15], [0.895, 7.864, 24.674], [6.143, 1.468, 24.251], [1.067, 2.959, 19.408], [9.642, 6.719, 24.25], [4.416, 10.034, 21.064], [2.644, 8.187, 22.857], [7.892, 9.306, 23.153], [2.643, 6.716, 24.247], [7.876, 4.15, 21.076], [0.89, 5.424, 24.616], [0.893, 4.053, 23.148], [9.584, 5.273, 20.561], [7.888, 5.426, 24.623], [2.578, 0.19, 20.442], [8.37, 3.862, 16.742], [7.894, 2.618, 24.677], [9.261, 9.088, 18.94], [6.143, 2.939, 22.861], [6.277, 2.284, 17.07], [7.894, 7.868, 24.677], [4.392, 7.864, 24.676], [7.892, 4.056, 23.151], [4.45, 4.566, 20.813], [7.609, 7.957, 18.926], [6.257, 0.229, 20.518], [7.819, 9.448, 21.062], [2.643, 2.936, 22.856], [4.391, 2.615, 24.675], [4.563, 8.481, 17.909], [7.888, 0.177, 24.625], [9.631, 0.217, 22.666], [0.588, 7.046, 16.67], [6.642, 4.569, 12.63], [0.895, 2.615, 24.675], [2.638, 0.212, 22.665], [3.548, 5.496, 19.214], [7.927, 6.71, 20.462], [3.072, 7.169, 18.226], [4.449, 2.544, 18.045], [5.852, 1.89, 19.473], [4.421, 4.476, 17.832], [3.692, 2.228, 16.304], [0.894, 9.303, 23.149], [9.642, 8.191, 22.862], [6.138, 0.216, 22.665], [0.89, 0.174, 24.618], [4.393, 4.054, 23.148], [2.64, 5.462, 22.664], [6.12, 9.422, 18.979], [6.778, 4.434, 18.79], [6.143, 6.716, 24.25], [6.137, 5.465, 22.664], [6.308, 5.4, 20.57], [2.966, 1.999, 19.406], [0.982, 9.339, 20.863], [4.393, 0.173, 24.621], [1.858, 4.651, 18.608], [6.144, 8.189, 22.862], [8.251, 1.28, 20.041], [9.631, 5.466, 22.664], [7.804, 2.663, 18.617], [9.609, 10.393, 20.516], [9.643, 2.94, 22.862], [2.643, 1.467, 24.248], [2.884, 9.76, 14.595], [4.393, 5.422, 24.62], [0.054, 6.474, 19.342], [8.633, 1.243, 17.236], [9.607, 3.749, 19.092], [8.387, 6.359, 17.795], [0.853, 10.452, 17.59], [3.915, 8.988, 16.05], [6.099, 9.962, 13.396], [10.433, 4.796, 14.67], [8.23, 6.331, 15.085], [3.107, 9.656, 18.837], [8.816, 9.278, 14.394], [0.99, 8.303, 18.351], [6.877, 5.351, 16.801], [0.961, 9.292, 14.955], [5.355, 6.808, 19.418], [0.755, 2.722, 17.275], [7.302, 1.227, 15.658], [7.722, 2.529, 11.448], [9.015, 5.396, 12.637], [6.305, 7.592, 17.06], [0.3, 1.107, 16.126], [10.414, 5.087, 17.09], [0.722, 3.782, 12.488], [6.552, 10.009, 16.161], [6.673, 8.162, 14.51], [2.319, 3.32, 13.945], [4.819, 3.49, 14.418]]}, "structure_after_r2SCAN": {"cell_angstrom": [10.5, 10.5, 30.0], "elements": "Si O O O O O O Si O Si O O Si O Si Si O O O O O O O Si O Si Si Si O Si O O Si O Si O O O Si Si O O O O O O Si Si O O O O O O Si Si O O O O O Si Si O O O O Si O Si O Si O Hf Hf O Hf Hf Hf O O Hf Hf O O Hf Hf O Hf O O O O O O O Hf O Hf Hf O O O Hf O O O O O O Hf O O Hf O O O Hf O O O Hf O O O Hf O Hf O O O O O O O Hf Hf O Hf Hf O O O O O O O O O O O O Th Po O O O Po Po O O Po Th Th O Th O O", "tags": "000101010101000101100110101010011100000101101001111000110010110010111110122221212221221211212122211112212211221111111222222112211121212112212111111111111111111111111111", "positions_angstrom": [[4.192, 7.309, 6.445], [10.113, 2.678, 7.121], [5.676, 0.878, 5.323], [3.714, 3.487, 10.249], [7.445, 2.252, 6.828], [3.675, 8.819, 12.846], [2.158, 2.069, 6.599], [3.878, 9.32, 11.311], [2.629, 6.923, 6.217], [3.651, 2.278, 14.733], [1.363, 6.406, 8.545], [2.513, 5.932, 10.82], [7.486, 5.762, 8.779], [6.693, 7.176, 8.666], [5.198, 10.013, 6.142], [8.978, 0.169, 9.831], [8.448, 8.192, 6.578], [7.69, 5.319, 10.325], [10.376, 7.314, 13.544], [10.499, 6.681, 6.178], [5.989, 3.708, 5.455], [1.268, 3.981, 20.869], [2.408, 9.408, 10.658], [3.377, 1.341, 7.395], [0.465, 7.644, 10.606], [1.363, 6.176, 6.918], [0.824, 9.194, 10.921], [5.959, 2.256, 6.205], [8.274, 0.487, 11.242], [1.162, 3.162, 7.281], [6.44, 9.789, 7.163], [4.363, 0.907, 13.924], [1.053, 6.197, 10.12], [10.526, 10.243, 9.946], [8.837, 1.728, 7.425], [5.156, 6.067, 6.085], [8.263, 9.516, 8.981], [6.666, 4.734, 7.825], [5.213, 7.354, 9.283], [5.476, 0.572, 12.755], [4.788, 8.552, 5.539], [5.589, 5.976, 14.465], [4.93, 5.854, 9.902], [4.737, 2.256, 7.305], [9.425, 2.504, 12.83], [1.644, 3.34, 8.836], [6.424, 5.077, 6.231], [9.616, 5.974, 13.972], [0.341, 9.577, 12.417], [4.169, 4.984, 12.368], [4.634, 0.281, 11.396], [8.926, 6.031, 8.096], [8.643, 1.626, 9.033], [3.774, 10.405, 6.811], [5.291, 4.716, 13.517], [7.616, 5.726, 11.924], [4.245, 7.67, 8.042], [7.83, 5.786, 5.73], [4.901, 8.425, 10.43], [1.404, 4.589, 6.594], [0.253, 4.926, 10.664], [10.408, 8.901, 13.846], [8.938, 6.659, 6.585], [8.978, 0.225, 6.813], [2.465, 0.886, 15.155], [2.813, 1.052, 8.892], [6.428, 1.878, 12.684], [2.505, 2.404, 9.847], [1.693, 2.101, 11.183], [3.856, 5.032, 10.788], [7.194, 7.174, 12.374], [8.029, 9.513, 7.371], [1.159, 1.095, 20.262], [10.153, 1.287, 24.088], [4.906, 9.12, 22.987], [1.407, 7.681, 24.511], [6.654, 1.285, 24.088], [1.539, 2.773, 19.258], [10.153, 6.536, 24.087], [4.924, 9.849, 20.888], [3.155, 8.004, 22.694], [8.403, 9.123, 22.99], [3.155, 6.533, 24.084], [8.375, 3.969, 20.925], [1.401, 5.241, 24.454], [1.404, 3.87, 22.985], [10.074, 5.092, 20.411], [8.399, 5.243, 24.46], [3.088, 0.043, 20.291], [8.868, 3.742, 16.573], [8.405, 2.435, 24.514], [9.752, 8.871, 18.815], [6.655, 2.756, 22.699], [6.699, 2.28, 16.838], [8.406, 7.684, 24.515], [4.904, 7.682, 24.513], [8.403, 3.873, 22.988], [4.957, 4.335, 20.673], [8.103, 7.764, 18.806], [6.77, 0.05, 20.359], [8.327, 9.28, 20.907], [3.154, 2.753, 22.693], [4.902, 2.432, 24.513], [5.028, 8.312, 17.827], [8.4, -0.006, 24.463], [10.142, 0.034, 22.503], [1.065, 6.92, 16.515], [6.674, 4.509, 12.554], [1.407, 2.432, 24.512], [3.15, 0.029, 22.502], [3.969, 5.349, 19.174], [8.426, 6.519, 20.327], [3.522, 7.034, 18.219], [4.941, 2.487, 17.971], [6.387, 1.702, 19.285], [4.918, 4.43, 17.773], [4.03, 2.202, 16.319], [1.405, 9.12, 22.986], [10.153, 8.008, 22.699], [6.65, 0.033, 22.503], [1.401, -0.009, 24.455], [4.904, 3.871, 22.986], [3.151, 5.279, 22.501], [6.621, 9.225, 18.854], [7.271, 4.259, 18.649], [6.655, 6.533, 24.087], [6.648, 5.282, 22.501], [6.797, 5.212, 20.424], [3.459, 1.859, 19.31], [1.496, 9.163, 20.664], [4.905, -0.01, 24.458], [2.363, 4.436, 18.44], [6.655, 8.006, 22.699], [8.779, 1.094, 19.831], [10.142, 5.283, 22.502], [8.29, 2.497, 18.437], [10.117, 10.228, 20.362], [10.154, 2.757, 22.699], [3.154, 1.284, 24.086], [3.168, 9.582, 14.606], [4.904, 5.24, 24.457], [0.544, 6.271, 19.153], [8.953, 1.0, 17.053], [10.071, 3.587, 18.959], [8.82, 6.204, 17.64], [1.15, 10.329, 17.518], [4.281, 8.658, 15.912], [6.302, 9.843, 13.313], [10.687, 4.885, 14.499], [8.4, 6.278, 14.977], [3.573, 9.562, 18.635], [9.012, 9.389, 14.501], [1.463, 8.159, 18.222], [7.312, 5.154, 16.686], [1.2, 9.203, 14.808], [5.822, 6.651, 19.349], [1.09, 2.56, 17.154], [7.594, 0.978, 15.522], [7.942, 2.482, 11.544], [9.062, 5.313, 12.578], [6.696, 7.39, 16.927], [0.595, 0.964, 16.053], [10.892, 4.953, 16.96], [0.899, 3.713, 12.52], [6.621, 9.929, 16.133], [6.759, 8.026, 14.519], [2.388, 3.073, 14.038], [4.904, 3.377, 14.307]]}, "run_times": ["melt and quench of 2 cells with the learned potential PET-MAD, 64 runs (168 atoms): 4,283 to 6,099 s each on 4 vCPUs (AMD EPYC).", "r²SCAN relaxation, 128 runs (168 atoms): 510 to 3,477 s each on 16 vCPUs (AMD EPYC, Intel Xeon).", "HSE06 single point, 4 runs (168 atoms): 760 to 1,526 s each on 16 vCPUs (AMD EPYC, Intel Xeon)."]}